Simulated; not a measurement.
{"fragment": "SiH3SiH2", "formula": "Si2H5", "covered_by": "hfac*, 2 in the cell, or 1.3 a nm²", "abbreviations": {"hfac": "hexafluoroacetylacetonate, C5HO2F6"}, "face": "Rh(111)", "about": "Part of a network of reactions for the thermal atomic layer deposition of Rh on itself. The slab was cut from the crystal at rev-vdW-DF2's lattice (a = 3.811 Å), and is 6.6 Å thick, with its lowest 50% of atoms held. In rev-vdW-DF2's tests of this slab with Cl, CO and an adatom, a finer k-mesh than the energies' moved an energy of adsorption by up to 0.01 eV (0.6%), a wider cell (where the site was the same) by 0.04 eV (2.1%), and more held layers by 0.06 eV (3.0%), where the percentages are of those energies' mean size. The clean slab has no moment in rev-vdW-DF2, but r²SCAN+rVV10 has a magnetic state that is 3 meV an atom lower, which isn't used.", "method": "Plane-wave PAW DFT in our DFT code. rev-vdW-DF2 made the structures and vibrations, from starts that learned potentials proposed, and r²SCAN+rVV10, optB88-vdW and RPBE are single points on those structures. optB88-vdW is close kin to rev-vdW-DF2, so their agreement shows little. RPBE has no dispersion, so it binds large fragments too weakly, to the slab and to each other. A star marks what is adsorbed. Energies are electronic, with no zero-point energy unless they say so. PET-MAD ran with D3 dispersion. The slab is Rh100, with its lowest 50 atoms held, in a cell of 1.57 nm² by 25 Å, with a dipole correction. Its k-mesh is 2×2 shifted for structures and 3×3 for energies, which are extrapolated from a Gaussian smearing of 0.2 eV. Each energy had a search for lower electronic states. rev-vdW-DF2's also tested for a magnet, and the other methods have spin only where it found one. In a bond or a structure the slab's atoms are marked (s) and the layer's (l), and z is from the slab's highest atom under the layer alone. Atoms count as bonded within 1.22 times the sum of their covalent radii plus 0.1 Å, and hollows of different stacking aren't told apart. Wavenumbers are with the slab held still, so by the reduced mass the stretch of a bond to one of its atoms is too low, by up to about half where that atom is much the lighter. The layer is held still too, so the stretch of a heavy atom's bond to one of its light atoms can be several times too low. The layer's copies are spectators, and whatever the equation names is added to them. Every structure has that same count, which stay whole on the slab but are arranged anew, and its energy is taken against the layer alone, as its own search arranged it, which needn't be the lowest way. What is added can squeeze the spectators into the rest of a small cell, which can cost more than on a wide face at this coverage. Only a metal atom that is added, bare or in a complex, may bond to spectators, and not if one of its ligands is their like. Any other bond to one counts as another species, and so as another step. Whether such a layer would form, or last at a process's temperature, isn't tested here.", "the_layer_alone_in_rev-vdW-DF2": {"copies_by_their_bonds": {"C to 1 Rh (×3); O to 1 Rh; O to 2 Rh": 2}}, "known_errors": ["Against 9 binding energies of H, O and small molecules on Ru, Rh and Ir, derived from measurements, the mean absolute error was 0.33 eV (29% of the mean size) in rev-vdW-DF2, 0.49 (43%) in r²SCAN+rVV10, 0.33 (29%) in optB88-vdW and 0.29 (25%) in RPBE. In rev-vdW-DF2, all of them were too strong. RPBE's error is mostly that of NH₃ and two alkanes, which it binds too weakly or not at all. In rev-vdW-DF2, 7 differences between them of over 0.2 eV (0.61 on average) were 25% off, and 100% had the right sign. So rev-vdW-DF2 missed our pass mark (0.2 eV and 25%, with differences under 50% off and 85% right in sign). Trends between faces are barely tested. No measured case had a halogen, a precursor or a large ligand, or was on Mo or a compound.", "That check is of clean faces. Among spectators only two values were checked, water's binding among O on Ru and CO's barrier to burning among O on Rh (with 0.44 of a layer, against the measured 0.5), and the mean absolute error was 0.18 eV (20% of the mean size) in rev-vdW-DF2, 0.33 (37%) in r²SCAN+rVV10, 0.18 (21%) in optB88-vdW and 0.27 (30%) in RPBE. These are too few for a pass.", "A lower arrangement may exist. A fragment that is no step's reactant has seldom had such a start.", "Of 161 random states and tops on covered faces, a search twice as long from another seed found one lower by over 0.1 eV for 29 (18%), by 1.12 eV at most, and only a higher one for 25. It found one for 1 of the 2 that had none.", "In 14 random cases with no spin in the narrower cells, VASP's r²SCAN+rVV10 gave the saddles' heights over their two ends within 0.008 eV of this program's on average (1.0% of their mean size), and 0.04 eV at worst."], "search": "The learned potential PET-MAD relaxed 56 starts, and then 32 changes to the lowest. Some were set aside, as it broke up (47 starts); it bonded to a spectator (5 starts); a spectator broke up (2 starts). Another learned potential relaxed the lowest again. DFT relaxed 1 of the proposed structures.", "reaction": "2 SiH4(g) → SiH3SiH2* + 1.5 H2(g)", "its_energy_eV": {"covered": {"rev-vdW-DF2": -2.64, "r²SCAN+rVV10": -2.97, "optB88-vdW": -2.49, "RPBE": -1.65, "range": "1.32 eV, 54% of their mean size (0.48 eV without RPBE)", "signs": "agree"}}, "in_rev-vdW-DF2": {"bonded": "Si to 3 Rh; H to 1 Rh (×2)", "bonds_to_the_slab_Å": {"Si1–Rh(s)": [2.28, 2.33, 2.36], "H2–Rh(s)": [1.63], "H3–Rh(s)": [1.62]}, "own_bonds_Å": {"Si1–H2": 1.88, "Si1–H3": 1.85, "Si1–Si4": 2.35, "Si4–H5": 1.49, "Si4–H6": 1.49, "Si4–H7": 1.49}, "bader_charge_e": 0.87, "bader_charges_e": {"Si1": 0.9, "H2": -0.17, "H3": -0.2, "Si4": 2.21, "H5": -0.62, "H6": -0.62, "H7": -0.62}, "work_function_eV": {"the_layer_alone": 5.93, "with_it": 5.58}, "wavenumbers_cm-1": "51 68 138 181 213 252 279 317 479 482 490 604 620 815 900 905 1803 1848 2157 2180 2184", "to_the_nearest_spectators_Å": ["H3–F(l) 2.30", "H2–O(l) 2.61"], "structure_Å": "Si1 0.00 0.00 1.51; H2 0.19 1.87 1.47; H3 1.71 -0.71 1.49; Si4 -0.39 -0.12 3.83; H5 -1.77 0.41 4.02; H6 -0.30 -1.55 4.22; H7 0.62 0.72 4.55; Rh(s) -1.29 -0.77 -0.21; Rh(s) 0.12 1.65 -0.14; Rh(s) 1.52 -0.77 -0.12; F(l) 2.88 -0.87 3.46; O(l) 1.23 4.24 1.82"}, "notes": ["On the clean face it relaxed to SiHSiH* + 3 H*.", "Some of the clean face's values are from a cell of another width."], "run_times": ["a search for a fragment's layers with the learned potential PET-MAD (184 atoms): 4,902 s on 16 vCPUs (AMD EPYC).", "anneals by molecular dynamics, and relaxations with a learned potential, and not DFT (128 atoms): 99 s on one shared H100.", "relaxations with a learned potential, and not DFT, 2 runs (128 to 135 atoms): 1 to 2 s each on one shared H100.", "rev-vdW-DF2 relaxation of a slab in our DFT code, 5 runs (128 to 135 atoms): 282 to 428 s each on 16 vCPUs (AMD EPYC, Intel Xeon).", "rev-vdW-DF2 single point on a slab in our DFT code, with a search for lower electronic states, 4 runs (128 to 135 atoms): 104 to 2,424 s each on 16 vCPUs (AMD EPYC, Intel Xeon).", "a search for a fragment's poses with the learned potential PET-MAD (107 atoms): 340 s on 16 vCPUs (AMD EPYC).", "a search for a fragment's poses among spectators with the learned potential PET-MAD (135 atoms): 769 s on 16 vCPUs (AMD EPYC).", "r²SCAN+rVV10 single point on a slab in our DFT code, with a search for lower electronic states, 2 runs (128 to 135 atoms): 557 to 762 s each on 16 vCPUs (AMD EPYC, Intel Xeon).", "optB88-vdW single point on a slab in our DFT code, with a search for lower electronic states, 2 runs (128 to 135 atoms): 170 to 548 s each on 16 vCPUs (AMD EPYC, Intel Xeon).", "RPBE single point on a slab in our DFT code, with a search for lower electronic states, 2 runs (128 to 135 atoms): 91 to 165 s each on 16 vCPUs (AMD EPYC, Intel Xeon).", "rev-vdW-DF2 force constants of an adsorbate by finite differences in our DFT code, 2 runs (135 atoms): 744 to 1,348 s each on 16 vCPUs (Intel Xeon)."]}